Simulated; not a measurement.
{"formula": "NiMnTi2O6", "space_group": "R3", "property": "piezoelectric response", "method": {"name": "r²SCAN+U (U = 2.4 eV on Ni, 1.7 eV on Mn and 1.4 eV on Ti), from the Berry phases and stresses of strained cells, the Born charges and the vibrations at Γ, at 0 K, with those charges from Berry phases, and with the electronic permittivity in HSE06, in its magnetic order", "program": "dft", "known_error": "In our tests of r²SCAN on three crystals like wurtzite, d₃₃ was 2 to 20% from the measured one, and a soft crystal's coefficients, or those whose electrons' and atoms' parts largely cancel, can be much further off; none of those tests was on a magnet."}, "notes": ["Perturbation theory here doesn't take r²SCAN with spin, so the electronic permittivity, on which k² and g rest in part, is HSE06's. In our tests HSE06's electronic permittivity was 5% below the measured one in MnO, and 7 to 25% below PBEsol+U's in four oxides.", "The coefficients are the independent ones of one domain, in Voigt's notation, with x along a and y in the plane of a and b. e is for a held strain, and d for a free crystal. Both change sign in the inverted crystal.", "The remaining notes are on the crystal's structure and ground state.", "In our tests on oxides, the gap in r²SCAN with a U missed measured ones by 0.5 eV on average, and was about as often too wide as too narrow.", "r²SCAN+U can choose the wrong magnetic order, or give one to a crystal that really has none."], "values": {"largest_longitudinal_e_C_per_m2": 0.32, "largest_longitudinal_d_pC_per_N": 1.9, "largest_shear_d_pC_per_N": 3.5, "size_of_hydrostatic_d_pC_per_N": 0.5, "largest_longitudinal_g_mV_m_per_N": 13.4, "largest_thickness_coupling_k2_percent": 0.3, "largest_shear_thickness_coupling_k2_percent": 0.5, "largest_clamped_film_e31f_C_per_m2": 0.38, "largest_harvesting_figure_GPa": 0.74, "e_C_per_m2": {"e11": -0.26, "e14": 0.02, "e15": -0.15, "e22": 0.02, "e31": -0.09, "e33": 0.31}, "d_pC_per_N": {"d11": -1.5, "d14": 0.6, "d15": -1.9, "d22": 0.0, "d31": -0.6, "d33": 1.7}, "elastic_constants_GPa": {"C11": 335, "C12": 163, "C13": 115, "C33": 265, "C44": 72.7, "C14": 8.4, "C15": 6.5}}, "structure": {"cell": {"a": 5.096, "c": 14.015}, "sites": [["Ni", "3a", 0, 0, 0], ["Mn", "3a", 0, 0, 0.2896], ["Ti", "3a", 0, 0, 0.5016], ["Ti", "3a", 0, 0, 0.7933], ["O", "9b", 0.0132, 0.3169, 0.4046], ["O", "9b", 0.0505, 0.6993, 0.562]], "relaxed_in": "r²SCAN+U (U = 2.4 eV on Ni, 1.7 eV on Mn and 1.4 eV on Ti)", "starting_structure": "a calculated one from the Alexandria database"}, "ground_state": {"method": "r²SCAN+U", "program": "dft", "energy_above_hull_meV_per_atom": 4, "magnetic_order": "antiferromagnetic"}, "notes_on_the_results": {"notes": ["The longitudinal e is largest in size along (x, y, z) = (0.96, 0.00, 0.29), at −0.32 C/m². Of that, −0.05 comes from the electrons with the atoms held, and −0.27 from the atoms' shifts, to which the vibration at 211 cm⁻¹ (69% Mn and 14% Ni, by kinetic energy) gives −0.24.", "A plate's most nearly longitudinal thickness vibration has a coupling k² of up to 0.3%, with the plate's normal along c. Along it, the static permittivity with the cell held is 14.1, and the stiffness against stretching is 265 GPa. A shear thickness vibration's k² is up to 0.5%, with the normal along (x, y, z) = (0.85, 0.53, 0.05). Its motion is along (x, y, z) = (−0.46, 0.79, −0.41), with an e of 0.30 C/m² in size and a stiffness at zero field of 88.3 GPa. The static permittivity along that normal is 22.0.", "In a film that its substrate holds in the plane, the transverse coefficient e₃₁,f, which is the charge on its faces for a stretch in the plane, is up to 0.38 C/m² in size, with the film's normal along (x, y, z) = (0.98, 0.00, 0.21). With that normal, e₃₁,f is +0.38 C/m² for a stretch along (x, y, z) = (−0.04, 0.98, 0.17), against +0.22 for one across that. Of the +0.38, +0.07 comes from the electrons with the atoms held, and +0.31 from the atoms' shifts, which follow the vibration at 211 cm⁻¹ (69% Mn and 14% Ni, by kinetic energy). The harvesting figure e₃₁,f²/ε is up to 0.74 GPa, with the normal along (x, y, z) = (0.97, 0.00, 0.26), where e₃₁,f is 0.37 C/m² in size and the film's relative permittivity is 21.5.", "In size, the largest longitudinal d is 1.9 pC/N, along (x, y, z) = (0.95, 0.00, 0.30). The largest voltage coefficient g of a plate with electrodes on its faces, which is d over the free crystal's permittivity, both along its normal, is 13.4 mV m/N, along c. The largest shear coefficient of any cut is 3.5 pC/N in size, with the field along (x, y, z) = (0.00, −1.00, 0.03), and the shear in a plane that contains the field. The hydrostatic coefficient, which is the polarisation that an equal pressure on all sides gives, is 0.5 pC/N in size. For a field along the polar axis, in whichever sense gives the larger result, the least of the three principal strain coefficients is −0.6 pC/N. That is no further from zero than its error of 0.8 pC/N, so its sign isn't settled.", "For comparison, the crystal was relaxed again and calculated wholly in PBEsol, with a U of 3.9 eV on Mn and 6.2 eV on Ni. Its volume there is 0.8% smaller. Its gap on the k-mesh is then 2.44 eV. That gives a largest longitudinal e of 0.32 C/m² and d of 2.0 pC/N. That relaxation, and any run in PBEsol with phonons or Berry phases, count in this record's times, but not in its values."]}, "run_times": {"this_property": ["r²SCAN+U finite-difference Γ-point phonons with their ground state (20 atoms, 81 k-points, spin-polarised): 8.7 min on 16 vCPUs (Intel Xeon).", "r²SCAN+U single point with Berry-phase polarisation, 26 runs (20 atoms, spin-polarised): from 16 s (5×5×5 k-mesh) to 2.3 min (6×6×6 k-mesh) on 16 vCPUs, summing to 31 min.", "HSE06 single point (20 atoms, 25 k-points, spin-polarised): 31 s on 16 vCPUs (Intel Xeon).", "HSE06 DFPT permittivity and Born charges with their ground state (20 atoms, 25 k-points, further k-points of its own for the field's response, spin-polarised): 3.3 min on 32 vCPUs (Intel Xeon).", "PBEsol+U single point (20 atoms, 49 k-points, spin-polarised): 16 s on 4 vCPUs (Intel Xeon).", "PBEsol+U single point (20 atoms, 242 k-points, spin-polarised): 15 s on 16 vCPUs (Intel Xeon).", "PBEsol+U relaxation (20 atoms, 49 k-points, spin-polarised, 6 steps): 14 s on 16 vCPUs (Intel Xeon).", "PBEsol+U single point with band energies, 3 runs (20 atoms, 242 k-points, spin-polarised): from 14 s (bands at 48 k-points) to 27 s (bands at 37 k-points) on 16 vCPUs, summing to 67 s.", "PBEsol+U DFPT Γ-point phonons, permittivity and Born charges with their ground state (20 atoms, 81 k-points, further k-points of its own for the field's response, spin-polarised): 2.4 min on 16 vCPUs (Intel Xeon).", "PBEsol+U single point with Berry-phase polarisation (20 atoms, 5×5×5 k-mesh, spin-polarised): 29 s on 4 vCPUs (Intel Xeon).", "PBEsol+U single point with Berry-phase polarisation, 4 runs (20 atoms, 5×5×5 k-mesh, spin-polarised): 15 to 24 s each on 16 vCPUs (Intel Xeon), summing to 81 s.", "Together these used 14 vCPU-hours."]}}